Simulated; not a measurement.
{"material": "amorphous SiO₂/largely crystalline HfO₂ with an oxide layer of 75% Dy and 25% Na", "family": "dipole layers between amorphous silica and largely crystalline hafnia", "design": {"dopant": "Na", "codopant": "Dy", "share": 75}, "added_cations_1e14_per_cm2": {"Dy": 5.44, "Na": 1.81}, "method": "Learned potentials made this structure. NEP89 quenched the two films, and PET-MAD relaxed them, and then, with every mass set to 25 u, melted the middle of the stack at 5000 K, held it at 3200 K for 4.5 ps, cooled it to 1400 K in 9 ps and then to 100 K, and relaxed it. r²SCAN in our DFT code at 500 eV (PAW, Γ point, dipole correction) then relaxed it for up to 12 steps, towards 0.12 eV/Å. Atoms tagged 0 stayed where the potentials put them, and those tagged 2 moved as one body. The undoped stacks' and crystalline oxides' values were calculated beforehand in our DFT code, with the same PAW files. A threshold shift is the vacuum step of a blank, which is the same stack with a layer of HfO₂, less this stack's. The learned potential is poor for open 4f shells, so it melted Y in place of Dy, and only the DFT relaxation tells the two apart. There Dy is trivalent, with its 4f electrons held in the core, so their levels are left out of the gap.", "check_against_measurements": "This method missed its check: for six elements, differences between mean shifts were 0.32 V off, where 0.25 was allowed and predicting no change gives 0.44. That supports a large change's direction, and not its size. The other quantities are unchecked. Measured with Dy alone, in other stacks: about −0.25 V from a 1 nm cap, of which an unknown share reached the interface (Van Elshocht et al., Journal of Vacuum Science and Technology B 27, 209, 2009). No measured shift was compared for Na.", "limits": "There is no silicon channel, gate metal or fixed charge, and the layer was put at the interface by hand. The potentials have no explicit long-range electrostatics. PET-MAD's energies favour large dipoles more than r²SCAN's do, so it probably exaggerates differences between layers. The slab's free faces can set its gap. The melt's height is fixed by an assumed volume for each oxide, which the added thickness mostly repeats.", "note": "This is one small glass. Its step scatters from glass to glass by 0.6 to 1.2 V, depending on the layer, so only the mean of many is a prediction. A state's shares are as our DFT code divides it among the atoms, and another division would give other shares.", "caution": "Some of these results are doubtful; see the notes after them.", "zero_of_the_shifts": "The blank only adds HfO₂ to HfO₂, which should shift nothing, yet its vacuum step lies 0.26 ± 0.05 V from that of the stack with no layer, for an unknown cause. So the zero of these shifts is unsure by about that much, and those from the blank were mostly more negative than the measured ones.", "threshold_shift_of_all_cells_V": {"mean": -0.84, "standard_error": 0.089, "cells": 127, "mean_from_the_stack_with_no_layer": -0.579}, "r2SCAN": {"vacuum_step_hafnia_less_silica_eV": -1.756, "slab_gap_eV": 4.222, "highest_filled_state_shares": {"Si": 0.03, "O": 0.96, "Hf": 0.0, "Dy": 0.0, "Na": 0.0}, "lowest_empty_state_shares": {"Si": 0.0, "O": 0.39, "Hf": 0.61, "Dy": 0.0, "Na": 0.0}, "threshold_shift_V": -0.265, "largest_force_left_eV_per_angstrom": 0.066, "dopants": {"Dy": {"effective_coordination_number": 5.9, "oxygen_bond_angstrom": 2.276, "share_of_its_oxygens_on_Si": 0.43, "share_of_its_oxygens_on_Hf": 0.64}, "Na": {"effective_coordination_number": 3.86, "oxygen_bond_angstrom": 2.309, "share_of_its_oxygens_on_Si": 0.71, "share_of_its_oxygens_on_Hf": 0.29}}, "Si_O_Si_bridges": 42, "oxygens_on_one_Si": 12, "O_O_bonds": 0}, "structure_from_the_learned_potentials": {"cell_angstrom": [10.5, 10.5, 29.0], "elements": "Si O O Si O O Si O O O O O O O O O O O Si Si O Si O O O O Si Si O O Si O O Si Si O Si O Si Si O O O O Si Si O O O O O O O Si Si O O O Si Si Si O O Si O O O Si O O O Si O Hf Hf O Hf O O O Hf O O Hf O O O O O O Hf Hf Hf O O O O Hf O Hf Hf O O Hf Hf O O Hf O Hf Hf O Hf O Hf O Hf O O O O O Hf O O Hf O O O Hf O O O O O O O O O O O Hf O Hf O Dy O Dy O Dy O O O O Na Na O O O Dy Dy Dy", "tags": "110110010111001001101111011001000100010100000111100100100011011010001010111222122112212221121211222211121221122221121111221122121121211221221112111111111111111111", "positions_angstrom": [[1.626, 0.41, 11.726], [3.348, 6.837, 9.766], [6.627, 9.704, 5.444], [3.589, 10.298, 14.084], [7.956, 7.016, 9.644], [6.718, 4.893, 7.637], [4.509, 2.993, 8.35], [5.863, 2.966, 9.233], [7.6, 8.615, 7.735], [7.364, 7.499, 15.779], [7.655, 4.467, 10.317], [5.292, 6.256, 13.992], [5.556, 5.339, 5.3], [1.045, 4.351, 5.961], [4.038, 9.61, 9.834], [8.348, 3.036, 8.301], [1.243, 9.675, 5.574], [9.822, 5.859, 10.996], [8.888, 3.638, 14.226], [0.204, 8.68, 6.351], [4.998, 7.93, 11.636], [4.147, 7.259, 14.513], [1.471, 9.765, 10.56], [9.85, 8.584, 10.36], [4.457, 6.346, 7.42], [3.01, 0.162, 12.578], [4.426, 8.023, 10.157], [7.862, 9.688, 6.52], [9.864, 2.401, 6.264], [10.005, 3.204, 10.496], [4.021, 10.445, 8.46], [7.293, 3.114, 5.852], [2.915, 6.08, 5.327], [0.491, 2.208, 9.669], [3.371, 5.82, 8.483], [4.822, 3.277, 6.771], [7.117, 3.914, 8.881], [2.361, 9.875, 15.012], [1.555, 5.878, 6.216], [9.112, 4.391, 11.11], [3.652, 4.265, 8.9], [3.831, 10.454, 5.34], [1.917, 5.953, 7.798], [3.85, 1.557, 8.55], [6.113, 4.17, 6.299], [9.644, 0.495, 13.907], [5.594, 7.675, 9.107], [8.73, 4.13, 12.659], [2.634, 6.773, 14.403], [1.891, 1.73, 6.193], [5.171, 9.845, 7.478], [1.62, 1.798, 10.81], [8.015, 0.734, 7.009], [0.844, 2.901, 6.697], [9.008, 7.279, 10.833], [9.223, 9.119, 5.842], [2.683, 10.059, 7.625], [0.941, 3.118, 8.311], [0.247, 9.615, 9.467], [7.062, 8.297, 9.188], [2.395, 0.167, 6.138], [7.379, 3.77, 14.906], [8.137, 7.535, 12.18], [8.362, 2.306, 6.83], [10.348, 0.731, 9.233], [4.749, 7.971, 5.421], [0.517, 7.113, 5.959], [4.431, 6.442, 5.806], [7.107, 9.527, 10.225], [0.293, 8.938, 7.958], [4.61, 8.902, 14.126], [5.069, 9.499, 5.879], [2.083, 7.404, 17.009], [6.547, 2.077, 19.516], [6.161, 8.974, 16.273], [3.704, 9.127, 21.88], [4.822, 7.378, 22.169], [6.187, 0.376, 23.642], [0.078, 3.898, 19.97], [3.703, 5.632, 21.881], [4.82, 0.377, 22.167], [2.34, 7.554, 19.643], [10.218, 2.174, 18.006], [7.485, 9.121, 23.27], [3.704, 2.13, 21.879], [4.563, 0.931, 14.665], [8.955, 5.624, 21.881], [6.231, 2.122, 21.683], [8.63, 0.371, 23.692], [9.269, 2.055, 14.212], [9.058, 3.856, 18.318], [2.237, 9.126, 23.274], [1.063, 5.855, 19.559], [3.38, 3.879, 23.693], [0.391, 0.43, 12.807], [5.178, 5.716, 18.046], [8.629, 3.87, 23.691], [4.819, 3.88, 22.167], [8.634, 7.373, 23.698], [7.482, 2.121, 23.268], [1.058, 9.068, 16.253], [10.33, 7.409, 19.977], [10.3, 0.355, 20.043], [2.234, 2.128, 23.269], [3.736, 7.232, 18.173], [0.938, 3.878, 23.643], [8.956, 9.121, 21.88], [1.03, 9.209, 19.551], [5.055, 7.383, 19.993], [10.074, 7.373, 22.172], [10.07, 3.873, 22.168], [0.985, 9.116, 21.69], [7.485, 5.622, 23.27], [2.325, 0.365, 20.079], [6.436, 9.076, 19.582], [3.386, 7.38, 23.7], [3.66, 0.481, 18.615], [7.629, 2.453, 17.672], [7.592, 7.334, 19.636], [7.557, 0.378, 19.498], [6.233, 9.119, 21.686], [6.192, 7.373, 23.643], [4.078, 3.812, 18.117], [2.634, 2.355, 18.451], [6.188, 3.876, 23.641], [2.234, 5.628, 23.273], [10.232, 9.194, 17.907], [0.981, 2.121, 21.685], [5.1, 3.812, 19.906], [0.964, 1.964, 19.589], [6.232, 5.623, 21.685], [2.666, 5.237, 18.417], [0.982, 5.622, 21.687], [7.739, 3.849, 19.857], [2.173, 9.856, 17.838], [3.38, 0.379, 23.692], [8.954, 2.12, 21.877], [5.119, 1.86, 17.967], [0.943, 7.372, 23.648], [0.939, 0.378, 23.642], [7.041, 0.202, 15.931], [6.548, 5.657, 19.57], [5.078, 0.35, 20.077], [10.07, 0.372, 22.168], [9.982, 4.507, 15.023], [6.035, 2.12, 15.779], [10.322, 7.5, 15.766], [8.769, 0.442, 17.471], [7.731, 5.365, 17.74], [6.234, 5.535, 15.872], [7.465, 9.025, 17.799], [10.401, 5.488, 17.899], [4.888, 9.192, 18.025], [4.723, 3.874, 16.249], [6.219, 5.905, 11.945], [8.955, 8.024, 14.17], [10.069, 10.366, 15.389], [8.372, 10.187, 13.342], [4.619, 7.393, 16.149], [8.916, 7.313, 17.644], [6.723, 9.217, 12.242], [1.102, 5.828, 15.757]]}, "structure_after_r2SCAN": {"cell_angstrom": [10.5, 10.5, 29.0], "elements": "Si O O Si O O Si O O O O O O O O O O O Si Si O Si O O O O Si Si O O Si O O Si Si O Si O Si Si O O O O Si Si O O O O O O O Si Si O O O Si Si Si O O Si O O O Si O O O Si O Hf Hf O Hf O O O Hf O O Hf O O O O O O Hf Hf Hf O O O O Hf O Hf Hf O O Hf Hf O O Hf O Hf Hf O Hf O Hf O Hf O O O O O Hf O O Hf O O O Hf O O O O O O O O O O O Hf O Hf O Dy O Dy O Dy O O O O Na Na O O O Dy Dy Dy", "tags": "110110010111001001101111011001000100010100000111100100100011011010001010111222122112212221121211222211121221122221121111221122121121211221221112111111111111111111", "positions_angstrom": [[1.748, 0.498, 11.597], [3.354, 6.835, 9.767], [6.627, 9.704, 5.444], [3.801, 10.518, 13.863], [8.03, 7.023, 9.568], [6.718, 4.893, 7.637], [4.509, 2.993, 8.35], [5.862, 2.977, 9.243], [7.6, 8.615, 7.735], [7.599, 7.729, 15.519], [7.688, 4.485, 10.303], [5.524, 6.479, 13.801], [5.556, 5.339, 5.3], [1.045, 4.351, 5.961], [4.064, 9.591, 9.812], [8.348, 3.036, 8.301], [1.243, 9.675, 5.574], [9.928, 5.879, 10.827], [9.06, 3.769, 14.139], [0.204, 8.68, 6.351], [5.006, 7.945, 11.628], [4.366, 7.485, 14.276], [1.542, 9.813, 10.485], [9.91, 8.622, 10.366], [4.457, 6.346, 7.42], [3.173, 0.305, 12.374], [4.437, 8.014, 10.152], [7.862, 9.688, 6.52], [9.864, 2.401, 6.264], [10.015, 3.182, 10.482], [4.021, 10.445, 8.46], [7.293, 3.114, 5.852], [2.915, 6.08, 5.327], [0.505, 2.22, 9.635], [3.371, 5.82, 8.483], [4.822, 3.277, 6.771], [7.117, 3.914, 8.881], [2.596, 10.087, 14.808], [1.555, 5.878, 6.216], [9.187, 4.439, 11.026], [3.652, 4.265, 8.9], [3.831, 10.454, 5.34], [1.917, 5.953, 7.798], [3.85, 1.557, 8.55], [6.113, 4.17, 6.299], [9.765, 0.616, 13.74], [5.628, 7.613, 9.14], [8.915, 4.288, 12.6], [2.85, 7.016, 14.18], [1.891, 1.73, 6.193], [5.171, 9.845, 7.478], [1.716, 1.869, 10.685], [8.015, 0.734, 7.009], [0.844, 2.901, 6.697], [9.084, 7.284, 10.747], [9.223, 9.119, 5.842], [2.683, 10.059, 7.625], [0.941, 3.118, 8.311], [0.279, 9.645, 9.444], [7.076, 8.28, 9.178], [2.395, 0.167, 6.138], [7.552, 3.982, 14.767], [8.206, 7.501, 12.097], [8.362, 2.306, 6.83], [10.352, 0.748, 9.225], [4.749, 7.971, 5.421], [0.517, 7.113, 5.959], [4.431, 6.442, 5.806], [7.117, 9.502, 10.215], [0.293, 8.938, 7.958], [4.86, 9.146, 13.932], [5.069, 9.499, 5.879], [2.281, 7.571, 16.798], [6.803, 2.32, 19.226], [6.398, 9.197, 16.03], [3.958, 9.365, 21.592], [5.075, 7.617, 21.881], [6.44, 0.614, 23.353], [0.317, 4.129, 19.68], [3.956, 5.87, 21.593], [5.073, 0.616, 21.878], [2.585, 7.791, 19.392], [10.458, 2.386, 17.718], [7.739, 9.359, 22.982], [3.958, 2.368, 21.591], [4.75, 1.182, 14.396], [9.208, 5.863, 21.593], [6.484, 2.36, 21.395], [8.883, 0.61, 23.404], [9.338, 2.16, 14.085], [9.314, 4.082, 18.004], [2.49, 9.364, 22.986], [1.302, 6.098, 19.28], [3.634, 4.117, 23.405], [0.534, 0.568, 12.687], [5.428, 5.939, 17.778], [8.883, 4.108, 23.402], [5.072, 4.118, 21.879], [8.888, 7.611, 23.41], [7.735, 2.359, 22.979], [1.295, 9.235, 16.012], [10.567, 7.646, 19.692], [10.542, 0.589, 19.758], [2.487, 2.366, 22.981], [3.984, 7.457, 17.927], [1.191, 4.116, 23.355], [9.209, 9.359, 21.592], [1.279, 9.435, 19.276], [5.299, 7.616, 19.714], [10.327, 7.611, 21.884], [10.323, 4.111, 21.879], [1.238, 9.354, 21.402], [7.738, 5.86, 22.982], [2.566, 0.602, 19.8], [6.686, 9.315, 19.303], [3.639, 7.618, 23.412], [3.895, 0.714, 18.346], [7.865, 2.678, 17.401], [7.832, 7.564, 19.363], [7.796, 0.615, 19.218], [6.486, 9.357, 21.398], [6.446, 7.611, 23.355], [4.305, 4.037, 17.854], [2.869, 2.583, 18.181], [6.441, 4.114, 23.353], [2.487, 5.866, 22.985], [10.482, 9.404, 17.643], [1.234, 2.36, 21.397], [5.359, 4.041, 19.631], [1.194, 2.199, 19.3], [6.485, 5.861, 21.397], [2.924, 5.462, 18.204], [1.236, 5.86, 21.399], [8.01, 4.079, 19.571], [2.446, 10.036, 17.574], [3.633, 0.617, 23.403], [9.207, 2.358, 21.589], [5.351, 2.1, 17.685], [1.196, 7.61, 23.36], [1.192, 0.616, 23.354], [7.229, 0.434, 15.697], [6.812, 5.877, 19.292], [5.32, 0.593, 19.792], [10.323, 0.61, 21.88], [10.175, 4.56, 14.988], [6.213, 2.343, 15.533], [10.574, 7.66, 15.491], [8.999, 0.662, 17.189], [7.98, 5.6, 17.472], [6.453, 5.758, 15.655], [7.725, 9.253, 17.532], [10.656, 5.719, 17.626], [5.14, 9.421, 17.77], [4.904, 4.118, 15.986], [6.272, 5.92, 11.768], [9.234, 8.151, 13.912], [10.244, 10.504, 15.201], [8.531, 10.259, 13.165], [4.827, 7.638, 15.913], [9.157, 7.539, 17.37], [6.815, 9.185, 12.236], [1.343, 5.994, 15.523]]}, "notes_on_the_results": {"known_limit": "Where our DFT code holds a lanthanide's 4f shell in the core, it uses pslibrary's PAW files with an added f projector. That projector was set by agreement with VASP, so a repeat in VASP isn't wholly independent. "}, "run_times": ["melt and quench of 2 cells with the learned potential PET-MAD, 64 runs (162 atoms): 2,286 to 7,151 s each on 4 vCPUs (AMD EPYC, Intel Xeon).", "r²SCAN relaxation in our DFT code, 127 runs (162 atoms): 120 to 1,140 s each on 16 vCPUs (AMD EPYC, Intel Xeon).", "HSE06 single point in our DFT code, 4 runs (162 atoms): 818 to 1,476 s each on 16 vCPUs (Intel Xeon)."]}